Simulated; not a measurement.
{"formula": "IrVI6", "space_group": "P-31m", "property": "Bader charges", "method": {"name": "r²SCAN+U+rVV10 (U = 1 eV on V), with Bader's analysis of the density", "program": "our DFT code", "known_error": "In our tests on over 100 crystals, our DFT code's and VASP's mean charges of an element differed by 0.01 e in the median, and by about 0.3 e at most, in perchlorates, where our DFT code's match a calculation with all the electrons."}, "notes": ["A Bader charge is not an oxidation state: in a salt it's usually smaller, and in an alloy it also counts how the atoms share the space.", "Our own script averages the atoms' charges, and gives any maximum of the density on a bond between two like atoms of a non-metal or metalloid to those atoms.", "The values leave out spin–orbit coupling.", "The remaining notes are on the crystal's structure and ground state.", "In our tests on five chlorides and bromides, the gap in r²SCAN with a U was up to 1.5 eV too narrow.", "r²SCAN+U+rVV10 can choose the wrong magnetic order, or give one to a crystal that really has none."], "caution": "The crystal's structure or ground state is in some doubt; see the notes after the results.", "structure": {"cell": {"a": 7.057, "c": 6.407}, "sites": [["Ir", "1a", 0, 0, 0], ["V", "1b", 0, 0, 0.5], ["I", "6k", 0.3119, 0, 0.2408]], "relaxed_in": "r²SCAN+U+rVV10 (U = 1 eV on V)", "starting_structure": "a calculated one, made by putting other elements into a structure from the Materials Project or the Crystallography Open Database and relaxing it with the learned potential PET-OMat"}, "values": {"mean_charges_e": {"Ir": 0.14, "V": 1.41, "I": -0.26}, "mean_basin_volumes_Å3": {"Ir": 18.1, "V": 11.2, "I": 41.1}}, "ground_state": {"method": "r²SCAN+U+rVV10", "program": "our DFT code", "energy_above_hull_meV_per_atom": 34, "magnetic_order": "antiferromagnetic", "kind_of_order_is_decided_in_this_method": false}, "notes_on_the_results": {"notes": ["The remaining notes are on the crystal's structure and ground state.", "The magnetic order is undecided, since the lowest states are too close to rank with confidence.", "The gap depends on the order: in r²SCAN+U+rVV10 and on the same k-points, another state, with a net moment of 2.0 μB per formula unit, has a gap that is 0.10 eV narrower."]}, "run_times": {"this_property": ["Our DFT code, r²SCAN+U+rVV10 single point with Bader charges (16 atoms, 96 k-points, spin-polarised): 98 s on 16 vCPUs (Intel Xeon)."]}}